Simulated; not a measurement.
{"material": "amorphous Fe₆₇P₁₈B₁₅", "nominal_atomic_percent": {"B": 15.0, "Fe": 67.0, "P": 18.0}, "how_its_cells_were_made": "The learned potential PET-OMat-S 1.0 cooled 4 melts of about 100 atoms (starting temperature 2200 to 2400 K) at 61 to 66 K/ps, with its pressure corrected to DFT's, to 45% of their starting temperature, and then to 300 K in a few ps. VASP, in r²SCAN at one k-point, with collinear spin from a ferromagnetic start, then relaxed each glass's atoms and volume at 0 K. So fast a quench leaves more disorder than a real glass has, and the composition may really crystallise or unmix.", "cell": "Number 3 of 4. One cell's values scatter about the glass's.", "atoms_in_the_cell": {"B": 15, "Fe": 65, "P": 17}, "structure": {"method": "A learned potential's quench, relaxed in r²SCAN by VASP.", "cubic_cell_side_angstrom": 10.146, "positions_angstrom": {"B": [[4.66, 2.5, 0.28], [2.91, 8.93, 6.58], [7.56, 3.3, 8.91], [4.53, 6.66, 0.17], [6.96, 0.86, 6.79], [0.3, 4.04, 3.31], [4.35, 2.05, 7.73], [1.51, 5.86, 5.48], [5.32, 5.31, 2.69], [2.06, 9.47, 3.55], [1.18, 6.19, 1.18], [1.28, 2.92, 0.24], [0.43, 0.66, 7.39], [6.98, 4.8, 8.3], [8.38, 3.43, 5.72]], "Fe": [[9.99, 7.41, 5.56], [6.11, 6.66, 4.18], [10.14, 9.93, 1.79], [9.14, 4.03, 7.6], [7.53, 5.39, 6.29], [8.36, 7.41, 2.81], [4.57, 7.91, 5.9], [8.59, 1.61, 7.9], [3.93, 4.6, 0.33], [9.89, 4.78, 5.2], [6.72, 1.72, 10.01], [6.26, 5.3, 0.28], [7.9, 1.41, 2.07], [2.22, 7.83, 4.85], [2.57, 0.79, 7.32], [4.12, 8.49, 3.33], [8.66, 5.06, 9.74], [7.4, 9.63, 8.35], [3.62, 5.9, 4.36], [1.55, 4.16, 6.82], [5.65, 3.35, 1.9], [5.05, 0.08, 7.45], [6.11, 4.09, 4.49], [3.95, 2.1, 3.58], [9.45, 5.27, 1.85], [7.5, 9.31, 1.17], [8.48, 3.46, 3.52], [7.73, 6.73, 8.33], [6.1, 7.78, 9.75], [0.2, 2.23, 5.82], [1.08, 9.93, 5.5], [7.76, 1.63, 5.07], [2.45, 6.82, 9.74], [0.25, 6.19, 7.62], [1.21, 8.82, 7.79], [2.81, 2.88, 8.94], [0.91, 6.19, 3.4], [6.2, 9.65, 5.28], [2.62, 0.22, 1.82], [5.88, 7.12, 1.86], [1.65, 4.36, 1.84], [8.9, 9.97, 6.29], [5.06, 5.98, 8.21], [1.67, 1.43, 3.69], [7.6, 7.76, 5.89], [3.79, 8.44, 8.5], [2.65, 6.73, 6.98], [0.99, 0.94, 9.67], [1.68, 8.08, 1.88], [3.35, 6.42, 2.0], [3.54, 0.02, 4.96], [4.05, 8.62, 0.84], [5.18, 0.8, 1.75], [2.97, 2.42, 1.32], [8.48, 9.5, 3.87], [9.28, 2.74, 10.02], [0.32, 2.27, 1.93], [4.06, 3.84, 6.57], [0.94, 4.8, 9.6], [2.05, 4.04, 4.36], [6.73, 3.07, 6.96], [0.03, 7.37, 9.97], [5.15, 1.76, 5.75], [5.35, 3.48, 8.84], [3.78, 0.78, 9.58]], "P": [[8.15, 5.63, 4.07], [6.01, 8.02, 7.55], [6.16, 1.91, 3.6], [0.67, 2.55, 8.18], [3.68, 4.18, 2.74], [5.24, 5.64, 6.01], [0.27, 8.4, 3.59], [6.4, 8.92, 3.12], [5.68, 9.86, 9.85], [1.95, 9.11, 9.99], [9.57, 1.27, 3.81], [7.8, 3.66, 1.27], [9.23, 8.24, 7.71], [3.03, 5.0, 8.39], [7.95, 7.0, 0.63], [8.87, 0.49, 10.06], [2.72, 2.23, 5.56]]}}, "density": {"method": "The volume that VASP's r²SCAN gave after the learned potential's quench.", "known_error": "Against 31 measured amorphous metals it was 3% high on average, and its root-mean-square error in a change was 9%.", "g_per_cm3": 6.87}}